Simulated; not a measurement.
{"formula": "BaRhIn2", "space_group": "Cmcm", "property": "plasma frequency and Fermi velocity", "method": {"name": "r²SCAN", "program": "The DFT code and BoltzTraP2 26.3.1", "known_error": "In our tests on 28 metals, its plasma frequencies missed the measured ones by 13% in the median and were mostly too high, most of all in the magnets Fe and FeSn, at 1.7 and 2.6 times the measured."}, "notes": ["BoltzTraP2 interpolated the bands from 428 irreducible k-points. The sums over the Fermi surface are at 300 K, without spin–orbit coupling. The plasma frequency is Drude's, unscreened. All electrons are taken to have one mean free path λ, which isn't calculated. Correlations that make electrons heavier are left out."], "values": {"plasma_frequency_eV": 3.79, "rms_fermi_velocity_1e5_m_per_s": 5.74, "resistivity_times_mean_free_path_1e-16_ohm_m2": 20.8, "lowest_plasma_frequency_eV": 2.93, "highest_plasma_frequency_eV": 4.34, "resistivity_times_mean_free_path_along_best_axis_1e-16_ohm_m2": 16.0, "resistivity_times_mean_free_path_along_worst_axis_1e-16_ohm_m2": 30.8}, "structure": {"cell": {"a": 4.532, "b": 11.576, "c": 7.99}, "sites": [["Ba", "4c", 0, 0.0486, 0.25], ["Rh", "4c", 0, 0.7856, 0.25], ["In", "8f", 0, 0.3316, 0.0556]], "relaxed_in": "r²SCAN", "starting_structure": "a calculated one from the Materials Project"}, "ground_state": {"method": "r²SCAN", "program": "dft", "energy_above_hull_meV_per_atom": 0, "magnetic_order": "none"}, "notes_on_the_results": {"notes": ["The plasma frequency is 4.34 eV along a, 3.98 along c and 2.93 along b, with a root mean square of 3.79.", "The resistivity times λ is 16.0 × 10⁻¹⁶ Ω m² along a, 20.4 along c and 30.8 along b, with a harmonic mean of 20.8."]}, "run_times": {"this_property": ["r²SCAN single point with band energies (8 atoms, 240 k-points, bands at 70 k-points): 16 s on 4 vCPUs (AMD EPYC).", "r²SCAN single point with band energies, 4 runs (8 atoms, 240 k-points): from 7 s (bands at 172 k-points) to 36 s (bands at 320 k-points) on 16 vCPUs, summing to 68 s.", "BoltzTraP2, band interpolation and Boltzmann transport, 3 runs (8 atoms, 6 bands): from 4 s (70 irreducible k-points) to 6 s (428 irreducible k-points) on 4 vCPUs (AMD EPYC), summing to 15 s.", "Together these used 20 vCPU-minutes."]}}